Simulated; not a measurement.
{"formula": "LiTi2O4", "space_group": "Fd-3m", "property": "sound speeds, the Debye temperature, and rough estimates of the thermal conductivity", "method": {"name": "Christoffel's equation for sound, starting from the crystal as relaxed in PBE+D3", "program": "dft", "run_in": "PBE+D3", "by_quantity": ["Debye temperature, longitudinal speed of sound, transverse speed of sound: PBE+D3, from the elastic constants"], "in_general": "The elastic constants, from strained cells in the ground state's own method, give the speeds and the Debye temperature. Cahill's model gives the conductivity of a glass, and Slack's formula a rough one for the crystal, with no scattering calculated and the anharmonicity guessed from Poisson's ratio. In our test on 51 measured crystals, with r²SCAN's elastic constants, Slack's was typically off by a factor of 2.6, either way. The ground state's own program gives the stresses. Our own scripts fit the elastic constants to them, and apply the published formulas."}, "structure": {"origin_choice": 2, "cell": {"a": 8.361}, "sites": [["Li", "8a", 0.125, 0.125, 0.125], ["Ti", "16d", 0.5, 0.5, 0.5], ["O", "32e", 0.2615, 0.2615, 0.2615]], "relaxed_in": "PBE+D3", "starting_structure": "a measured one from the Crystallography Open Database"}, "values": {"longitudinal_sound_speed_of_a_polycrystal_in_km/s": 7.78, "shear_sound_speed_of_a_polycrystal_in_km/s": 4.25, "Debye_mean_of_the_sound_speeds_in_km/s": 4.71, "highest_sound_speed_in_any_direction_in_km/s": 8.16, "lowest_sound_speed_in_any_direction_in_km/s": 3.59, "acoustic_impedance_of_a_polycrystal_in_MRayl": 29.5, "Debye_temperature_from_the_elastic_constants_in_K": 641, "least_lattice_thermal_conductivity_at_300_K_by_Cahill's_model_in_W/(m_K)": 1.43, "lattice_thermal_conductivity_at_300_K_by_Slack's_formula_in_W/(m_K)": null}, "notes_on_the_results": {"notes": ["Sound, from the elastic constants by the DFT code's PBE+D3: in a polycrystal 7.78 km/s lengthwise and 4.25 in shear, from a bulk modulus of 139 GPa, a shear modulus of 68.3 GPa and a density of 3.79 g/cm³. Its acoustic impedance is 29.5 MRayl.", "The three waves' speeds in km/s are 7.33, 4.75 and 4.75 along a. Over all directions they range from 3.59 to 8.16.", "Debye temperature: 641 K, from a mean speed of 4.71 km/s, which is over the single crystal's directions and weights the slowest waves most.", "Cahill's model gives 1.43 W/(m K) at 300 K for the conductivity that its lattice would have as a glass, which is roughly the least that it could have.", "In PBE+D3 it is a metal, whose electrons carry and scatter heat, so Slack's estimate is left out."]}, "run_times": {"this_calculation": ["PBE+D3 relaxation in a fixed cell for the elastic constants, 2 runs (14 atoms, 12×12×12 k-mesh, 5 steps): 36 to 84 s each on 16 vCPUs."]}}